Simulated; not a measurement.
{"formula": "Tl2Cu2SnS4", "space_group": "Ibam", "property": "spin–orbit splittings at the band edges", "method": {"name": "r²SCAN with spin–orbit coupling", "program": "dft", "known_error": "In our tests on 11 semiconductors with no atom heavier than tellurium, r²SCAN's split-off energies were typically 5% under the measured ones (in Carrier and Wei, arXiv:cond-mat/0403409), while its gaps are usually too narrow, and its spin splittings have had only one test against measurement (Sakano et al., arXiv:1205.3005)."}, "notes": ["The bands, and so the gap, were made self-consistent with spin–orbit coupling, with no atom moved.", "The crystal has an inversion, which with time reversal keeps every level twofold, so no band's spins are split.", "Coordinates of k are in the reciprocal axes of the conventional cell.", "The remaining notes are on the crystal's structure and ground state.", "r²SCAN puts Cu's and Ag's filled d levels too high, so such a compound's gap is typically 0.6 to 1.1 eV too narrow, and can close.", "With spin–orbit coupling a gap in r²SCAN is usually too narrow, so it needn't be nearer the real one than the gap without."], "caution": "Some of these results are doubtful; see the notes after them.", "values": {"r²SCAN_gap_without_the_coupling_eV": 0.43, "r²SCAN_gap_with_the_coupling_eV": 0.32, "valence_top_at": "near k = (0.35, 0.06, 0)", "conduction_bottom_at": "Γ", "valence_spin_splitting_meV": 0, "valence_spin_splitting_coefficient_α_eV_Å": 0, "conduction_spin_splitting_meV": 0, "conduction_spin_splitting_coefficient_α_eV_Å": 0}, "measured": ["Measured: band gap 1.4 eV (powder)."], "structure": {"cell": {"a": 5.29, "b": 11.503, "c": 13.614}, "sites": [["Tl", "8j", 0.2364, 0.3789, 0], ["Cu", "8g", 0, 0.2748, 0.25], ["Sn", "4a", 0, 0, 0.25], ["S", "16k", 0.2328, 0.1308, 0.1448]], "relaxed_in": "r²SCAN", "starting_structure": "a measured one from the Crystallography Open Database"}, "ground_state": {"method": "r²SCAN", "program": "dft", "energy_above_hull_meV_per_atom": 35, "magnetic_order": "none"}, "notes_on_the_results": {"notes": ["In so narrow a gap the coupling may have inverted the bands, which this calculation doesn't check.", "Without the coupling, neither edge is a threefold level that lies clear of the other bands, so no split-off energy is given."]}, "run_times": {"this_property": ["r²SCAN+SOC single point with band energies (18 atoms, 45 k-points, with a search for the band edges over many further k-points): 20 s on 16 vCPUs (AMD EPYC)."]}}